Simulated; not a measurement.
{"formula": "Sr3YMn2O8", "space_group": "Amm2", "property": "plasma frequency and Fermi velocity", "method": {"name": "r²SCAN+U (U = 1.7 eV on Mn)", "program": "The DFT code and BoltzTraP2 26.3.1", "known_error": "In our tests on 28 metals, its plasma frequencies missed the measured ones by 13% in the median and were mostly too high, most of all in the magnets Fe and FeSn, at 1.7 and 2.6 times the measured."}, "notes": ["BoltzTraP2 interpolated the bands from 522 irreducible k-points. The sums over the Fermi surface are at 300 K, without spin–orbit coupling. The plasma frequency is Drude's, unscreened. All electrons are taken to have one mean free path λ, which isn't calculated. Correlations that make electrons heavier are left out.", "These figures depend on the U, and this method can leave a real Mott insulator metallic.", "These are the figures of the magnetic order that is given, and can change much with that order.", "The remaining notes are on the crystal's structure and ground state.", "r²SCAN+U can choose the wrong magnetic order, or give one to a crystal that really has none."], "caution": "The crystal's structure or ground state is in some doubt; see the notes after the results.", "structure": {"cell": {"a": 5.442, "b": 5.436, "c": 12.146}, "sites": [["Sr", "2a", 0, 0, 0], ["Sr", "2a", 0, 0, 0.2875], ["Sr", "2b", 0.5, 0, 0.4967], ["Y", "2b", 0.5, 0, 0.7766], ["Mn", "2a", 0, 0, 0.6428], ["Mn", "2b", 0.5, 0, 0.1421], ["O", "2a", 0, 0, 0.4859], ["O", "2a", 0, 0, 0.8031], ["O", "2b", 0.5, 0, 0.3002], ["O", "2b", 0.5, 0, 0.9659], ["O", "8f", 0.2589, 0.2429, 0.6481]], "relaxed_in": "r²SCAN+U (U = 1.7 eV on Mn)", "starting_structure": "a guess, made by putting other elements into another crystal's structure, and relaxing or resizing it with learned potentials"}, "values": {"plasma_frequency_eV": 2.36, "rms_fermi_velocity_1e5_m_per_s": 7.27, "resistivity_times_mean_free_path_1e-16_ohm_m2": 67.8, "lowest_plasma_frequency_eV": 0.34, "highest_plasma_frequency_eV": 3.0, "resistivity_times_mean_free_path_along_best_axis_1e-16_ohm_m2": 42.8, "resistivity_times_mean_free_path_along_worst_axis_1e-16_ohm_m2": 971, "spin_polarisation_of_current_percent": 100}, "ground_state": {"method": "r²SCAN+U", "program": "dft", "energy_above_hull_meV_per_atom": 26, "magnetic_order": "ferromagnetic", "kind_of_order_is_decided_in_this_method": false}, "notes_on_the_results": {"notes": ["The plasma frequency is 3.00 eV along b, 2.76 along a and 0.34 along c, with a root mean square of 2.36.", "The resistivity times λ is 42.8 × 10⁻¹⁶ Ω m² along b, 50.4 along a and 971 along c, with a harmonic mean of 67.8.", "The mean plasma frequency is 2.36 eV for the majority spin and 0.00 eV for the minority spin, which add in squares. In these sums the two spins have 0.05 and 0.00 states per eV and atom. With one relaxation time, the current's spin polarisation is 100%, in favour of the majority spin.", "The remaining notes are on the crystal's structure and ground state.", "The magnetic order is undecided, since the lowest states are too close to rank with confidence.", "The crystal comes out as a metal with its U, which suits insulators: a U favours moments, and an order of charges or orbitals that would open a gap can be missed."]}, "run_times": {"this_property": ["r²SCAN+U single point with band energies, 5 runs (14 atoms, 480 k-points, spin-polarised): from 29 s (bands at 80 k-points) to 85 s (bands at 320 k-points) on 16 vCPUs (AMD EPYC), summing to 5.1 min.", "BoltzTraP2, band interpolation and Boltzmann transport, 3 runs (14 atoms, 2 bands): from 3 s (80 irreducible k-points) to 3 s (522 irreducible k-points) on 4 vCPUs (Intel Xeon), summing to 9 s.", "Together these used 82 vCPU-minutes."]}}